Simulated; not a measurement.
{"property": "binding energies and charge levels of a defect pair", "host": "wurtzite GaN", "formula": "GaN", "space_group": "P6_3mc", "defect": "O on a site of N next to an interstitial F", "symbol": "O_N–F_i", "method": "The defects' values and the gaps are calculated by DFT, and not measured. The main ones are the hybrid HSE06's, with r²SCAN's beside them where those were obtained. The program is the DFT code, a plane-wave PAW code, at 420 eV, with one mean-value k-point in each supercell. In every functional the cell is held at r²SCAN's lattice, and the host's sites and the distances between them are r²SCAN's. At each charge r²SCAN relaxed many starts in the small cell (sites, bonds made or broken, spins and random moves), and the best of those in the main cell. HSE06 then relaxed the best few at the charges that might be stable, with further starts where a carrier might settle on one atom. Charged cells have Kumagai and Oba's correction (Phys. Rev. B 89, 195205), by our own code, with the static permittivity. Band edges are the perfect crystal's in the same functional, a hybrid's from a coarse mesh plus r²SCAN's change to a fine one, and they aren't shifted to the measured gap. As a check of the size, r²SCAN's lowest structures were relaxed again in the large cell. There is no spin–orbit coupling, dispersion term or vibrational energy. Each run's spin is collinear and fixed. Open shells with no net spin were tried only on dangling bonds in a covalent crystal, or where some moments had turned over by themselves. Holes on separate anions were mostly tried only with parallel spins, so their net spin is undecided.", "known_error": "Against 60 measured levels of pairs, most of them in Si and none a deep one in an oxide, this method's HSE06 missed by 0.09 eV on average and by at most 0.42, so close levels or spins may be in the wrong order, and 14 of the 60 came out metastable or at or beyond a band's edge. Against 18 measured binding energies HSE06 missed by 0.21 eV on average and by at most 0.74, nearly always binding too strongly. Other functionals' values weren't checked against measurements. Levels in wide-gap oxides and nitrides are probably less sure, since they move with the share of exact exchange. The large cell moved about 95% of r²SCAN's levels and bindings by 0.09 eV or less, though it tends to move a layered host's further. Searching 61 defects again, with three times the random moves, found a lower state in HSE06 for 5 of them, by 0.2 to 0.5 eV, and at 7 of 183 stable charges.", "definitions": "The two parts are nearest neighbours of their kinds of site, and an interstitial lies beside its partner or on an atom beside it. A binding energy is the separate parts' energy less the pair's, so it's positive where they attract. At a fixed charge the parts share it in the cheapest way that their counted states allow, which may leave a hole (h⁺) or an electron (e⁻) to the crystal. At a given Fermi level each has its own stable charge, and electrons come and go at that level. A neutral defect is the lowest of its neutral state and its charged ones with their carriers given to the crystal, at the band's edge or self-trapped. Each charge has the lowest sites, shape and spin that were found for it, so a level may join states on unlike sites. Levels are thermodynamic. Stable charges, structures and unlabelled values are HSE06's. A level at or just beyond an edge is of a localised state, and may lie inside the real gap, above all where HSE06's is too narrow. Another functional's values are for the same charges, from its own valence band, and may lie outside its own gap. They're left out where no such state was obtained in it, or its lowest isn't counted. A state isn't counted if a carrier has over 30% of its weight spread on the far half of the atoms, so shallow, hydrogen-like levels are missing, and such a donor or acceptor shows as charged across the gap. Nor is one in which the host breaks down at an extreme charge, by joining its anions with more holes than the parts bring or by further atoms leaving their sites, though most that have a milder charge's shape do count, as do most pairs with v_O at +2. Such states weren't searched in full. A state's energy is its cell's less the perfect cell's, with its electrons exchanged at the valence band's top and no reservoir for its atoms. Its nearest atoms are in Å from its middle. An atom's moment is the spin in its share of the cell, which can be a neighbour's dangling bond's. A small v is a vacancy.", "notes_with_values_in_HSE06_unless_they_name_another_method": ["Some of these results are doubtful; see the notes after them."], "band_gap_eV": {"HSE06": 3.2, "r2SCAN": 2.35}, "binding_energies": {"at_fixed_charge": [{"reaction": "O_N(+1) + F_i(+1) → O_N–F_i(+2)", "binding_eV": {"HSE06": -0.25, "r2SCAN": -0.25, "r2SCAN_in_the_large_cell": -0.23}}, {"reaction": "O_N(+1) + F_i(-1) → O_N–F_i(0)", "binding_eV": {"HSE06": 0.99, "r2SCAN": 0.95, "r2SCAN_in_the_large_cell": 0.94}}], "by_fermi_level_in_HSE06": [{"fermi_level": "the valence band's top", "reaction": "O_N(+1) + F_i(+1) → O_N–F_i(+2)", "binding_eV": {"HSE06": -0.25}}, {"fermi_level": "mid-gap", "reaction": "O_N(+1) + F_i(-1) → O_N–F_i(0)", "binding_eV": {"HSE06": 0.99}}, {"fermi_level": "the conduction band's bottom", "reaction": "O_N(+1) + F_i(-1) → O_N–F_i(0)", "binding_eV": {"HSE06": 0.99}}], "between_neutral_defects_in_HSE06": {"binding_eV": {"HSE06": 3.51}, "with_their_carriers_in_the_crystal": ["O_N(+1)"]}}, "stable_charges_in_HSE06": [2, 0], "charge_transition_levels": [{"transition": "(+2/0)", "above_valence_band_eV": {"HSE06": 0.11, "r2SCAN": -0.49, "r2SCAN_in_the_large_cell": -0.49}, "below_conduction_band_in_HSE06_eV": 3.09}], "levels_of_metastable_charges_between": [{"transition": "(+2/+1)", "above_valence_band_eV": {"HSE06": 0.22, "r2SCAN": -0.51}, "below_conduction_band_in_HSE06_eV": 2.98}], "parts_alone": {"O_N": {"stable_charges_in_HSE06": [1], "charge_transition_levels": []}, "F_i": {"stable_charges_in_HSE06": [1, -1], "charge_transition_levels": [{"transition": "(+1/-1)", "above_valence_band_eV": {"HSE06": 0.73, "r2SCAN": 0.1, "r2SCAN_in_the_large_cell": 0.1}, "below_conduction_band_in_HSE06_eV": 2.47}], "levels_of_metastable_charges_between": [{"transition": "(+1/0)", "above_valence_band_eV": {"HSE06": 0.78, "r2SCAN": 0.05, "r2SCAN_in_the_large_cell": 0.05}, "below_conduction_band_in_HSE06_eV": 2.42}, {"transition": "(0/-1)", "above_valence_band_eV": {"HSE06": 0.67, "r2SCAN": 0.16, "r2SCAN_in_the_large_cell": 0.14}, "below_conduction_band_in_HSE06_eV": 2.52}]}}, "states": [{"method": "HSE06", "charge": 2, "stable_for_fermi_levels_eV": [0.0, 0.11], "net_spin_μB": 0, "structure": "One O lies on a 4-fold site of N, with 4 Ga at 1.98 to 2.05 Å and 1 F at 2.35 Å. One F lies between the sites, with 1 N at 1.47 Å and 1 Ga at 1.93 Å. Those two atoms are 2.35 Å apart. Of the host's other atoms, these have drawn together: Ga–N from 3.23 to 2.29 Å. Of the host's other atoms, these have drawn apart: Ga–N from 1.95 to 3.26 Å.", "energy_eV": {"HSE06": -989.232}, "of_which_Kumagai_Oba_correction_eV": 0.739, "nearest_atoms": ["O -0.01 0.72 -0.93", "F 0.01 -0.72 0.93", "N -0.01 -1.18 2.33", "Ga -0.01 -1.26 -0.93", "Ga -0.01 0.74 -2.92", "Ga -1.65 1.60 -0.09", "Ga 1.63 1.60 -0.08", "Ga -0.01 0.80 2.68"], "next_state_found": {"method": "HSE06", "higher_by_eV": {"HSE06": 0.27}, "net_spin_μB": 0, "structure": "One O lies on a 4-fold site of N, with 4 Ga at 1.95 to 2.10 Å and 1 F at 2.33 Å. One F lies between the sites, with 1 N at 1.51 Å and 1 Ga at 1.88 Å. Those two atoms are 2.33 Å apart. Of the host's other atoms, these have drawn apart: Ga–N from 1.95 to 3.12 Å."}}, {"method": "HSE06", "charge": 1, "stable_for_fermi_levels_eV": null, "net_spin_μB": 1, "structure": "One O lies on a 4-fold site of N, with 4 Ga at 1.94 to 2.14 Å and 1 F at 2.32 Å. One F lies between the sites, with 3 Ga at 1.84 to 2.38 Å, 1 N at 2.18 Å and 1 O at 2.32 Å. Those two atoms are 2.32 Å apart. Of the host's other atoms, these have drawn apart: Ga–N from 1.95 to 2.99 Å. Its largest moments, in μB, are 0.81 on N.", "energy_eV": {"HSE06": -989.015}, "of_which_Kumagai_Oba_correction_eV": 0.21}, {"method": "HSE06", "charge": 0, "stable_for_fermi_levels_eV": [0.11, 3.2], "net_spin_μB": 0, "structure": "One O lies 0.49 Å from a 4-fold site of N, with 3 Ga at 1.85 to 1.95 Å and 1 F at 2.22 Å. One F lies between the sites, with 5 Ga at 1.89 to 2.43 Å, 1 O at 2.22 Å and 4 N at 2.39 to 2.44 Å. Those two atoms are 2.22 Å apart.", "energy_eV": {"HSE06": -989.015}, "of_which_Kumagai_Oba_correction_eV": 0, "nearest_atoms": ["O -0.70 0.40 0.76", "F 0.70 -0.40 -0.76", "Ga -2.28 1.32 1.04", "Ga -0.51 0.29 -2.03", "Ga -0.56 -1.53 0.98", "Ga 1.05 1.25 0.98", "Ga 0.99 -2.39 -1.64", "Ga 2.57 0.34 -1.64", "N 1.02 -2.49 0.34", "N 2.67 0.36 0.35", "N 1.06 1.33 -2.44", "N -0.63 -1.59 -2.44", "N 2.61 -1.51 -2.30"], "next_state_found": {"method": "HSE06", "higher_by_eV": {"HSE06": 0.03}, "net_spin_μB": 0, "structure": "One O lies on a 4-fold site of N, with 4 Ga at 1.92 to 2.20 Å and 1 F at 2.31 Å. One F lies between the sites, with 3 Ga at 1.91 to 2.06 Å, 1 O at 2.31 Å and 5 N at 2.33 to 2.44 Å. Those two atoms are 2.31 Å apart."}}], "search": {"charges_tried": [-2, -1, 0, 1, 2, 3, 4], "r2SCAN_relaxations_in_the_small_cell": 457, "r2SCAN_relaxations_in_the_main_cell": 33, "HSE06_relaxations": 10}, "host_crystal": {"lattice": "relaxed in r²SCAN", "primitive_cell_Å": ["3.1830 0.0000 0.0000", "-1.5915 2.7566 0.0000", "0.0000 0.0000 5.1833"], "atoms_Å": ["Ga 0.0000 1.8377 0.0001", "Ga 1.5915 0.9189 2.5917", "N 0.0000 1.8377 1.9530", "N 1.5915 0.9189 4.5447"], "static_permittivity_in_r2SCAN_xx_yy_zz": [9.6, 9.6, 10.6], "supercells": {"small": {"atoms": 72, "nearest_image_Å": 9.9}, "main": {"atoms": 156, "nearest_image_Å": 12.6, "matrix": [[3, -1, 1], [-2, -3, 2], [1, -2, -2]], "k_point": [0.23, 0.27, 0.25]}, "large": {"atoms": 312, "nearest_image_Å": 16.4}}}, "notes_on_the_results": {"notes_with_values_in_HSE06_unless_they_name_another_method": ["O_N–F_i(+2) is metastable: in r²SCAN the same atoms are 0.30 eV lower as another defect, which isn't counted and wasn't itself searched. There: One O lies between the sites, with 1 N at 1.49 Å and 2 Ga at 1.79 to 2.18 Å. One F lies 0.46 Å from a 4-fold site of N, with 4 Ga at 2.00 to 2.47 Å and 1 O at 2.29 Å. Those two atoms are 2.29 Å apart. Of the host's other atoms, these have drawn apart: Ga–N from 1.95 to 2.64 Å.", "In r²SCAN, at some Fermi levels, the atoms of F_i are lower as another defect of charge +2, which isn't counted. There: One N lies between the sites, with 1 N at 1.38 Å and 2 Ga at 1.82 to 2.11 Å. One F lies 0.53 Å from a 4-fold site of N, with 4 Ga at 2.00 to 2.55 Å and 1 N at 2.40 Å. Those two atoms are 2.40 Å apart. Of the host's other atoms, these have drawn apart: N–Ga from 1.95 to 2.65 Å. Its largest moments, in μB, are 0.63 on N and 0.22 on N."]}, "run_times": ["search of many r²SCAN relaxations, four at a time, in the small cell, 11 runs (72 to 73 atoms): 689 to 1,997 s each on 16 vCPUs (AMD EPYC).", "r²SCAN relaxation, in the main cell, 34 runs: 49 to 332 s each on 8 vCPUs (AMD EPYC).", "HSE06 band edges, in the primitive cell (4 atoms): 11 s on 32 vCPUs (AMD EPYC).", "r²SCAN band edges, in the primitive cell, 2 runs (4 atoms): 6 to 9 s each on 32 vCPUs (AMD EPYC).", "HSE06 relaxation, in the main cell, 11 runs: 6 to 22 s each on one H100.", "r²SCAN relaxation, in the large cell: 58 s on 32 vCPUs (AMD EPYC).", "r²SCAN relaxation, in the large cell, 2 runs: 5 to 7 s each on one H100."]}